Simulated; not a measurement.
{"formula": "Tl5At2F3", "space_group": "C2/m", "property": "spin–orbit splittings at the band edges", "method": {"name": "r²SCAN with spin–orbit coupling", "program": "dft", "known_error": "In our tests on 11 semiconductors with no atom heavier than tellurium, r²SCAN's split-off energies were typically 5% under the measured ones (in Carrier and Wei, arXiv:cond-mat/0403409), while its gaps are usually too narrow, and its spin splittings have had only one test against measurement (Sakano et al., arXiv:1205.3005)."}, "notes": ["The bands, and so the gap, were made self-consistent with spin–orbit coupling, with no atom moved.", "The crystal has an inversion, which with time reversal keeps every level twofold, so no band's spins are split.", "Coordinates of k are in the reciprocal axes of the conventional cell.", "The remaining notes are on the crystal's structure and ground state.", "Nearly all the compounds of At from which the hull is built are copies of like elements' compounds, so a missing competing phase is likelier than usual.", "Spin–orbit coupling, left out unless a result names it, is strong in At. In our r²SCAN tests it raised four astatides' formation energies by 0.2 eV per At atom, lowered KAtF₄'s by as much, and narrowed the astatides' gaps by up to 0.9 eV.", "Without spin–orbit coupling, the gap in r²SCAN+rVV10 of a halide of Tl or Pb is typically about 10% too narrow.", "With spin–orbit coupling a gap in r²SCAN+rVV10 is usually too narrow, so it needn't be nearer the real one than the gap without."], "caution": "The crystal's structure or ground state is in some doubt; see the notes after the results.", "structure": {"cell": {"a": 12.461, "b": 4.988, "c": 9.121, "beta": 94.43}, "sites": [["Tl", "2a", 0, 0, 0], ["Tl", "4i", 0.1364, 0, 0.4427], ["Tl", "4i", 0.4009, 0, 0.2573], ["At", "4i", 0.329, 0, 0.8358], ["F", "2d", 0, 0.5, 0.5], ["F", "4i", 0.035, 0, 0.6944]], "relaxed_in": "r²SCAN+rVV10", "starting_structure": "a guess, made by putting other elements into another crystal's structure, with its cell estimated from like compounds, by learned potentials and a fit to DFT's volumes"}, "values": {"r²SCAN_gap_without_the_coupling_eV": 1.91, "r²SCAN_gap_with_the_coupling_eV": 1.3, "valence_top_at": "zone-boundary point k = (1, 0, −0.5)", "conduction_bottom_at": "near k = (0, 0.4, 0.5)", "valence_spin_splitting_meV": 0, "valence_spin_splitting_coefficient_α_eV_Å": 0, "conduction_spin_splitting_meV": 0, "conduction_spin_splitting_coefficient_α_eV_Å": 0}, "ground_state": {"method": "r²SCAN+rVV10", "program": "dft", "energy_above_hull_meV_per_atom": 32, "magnetic_order": "none"}, "notes_on_the_results": {"notes": ["Without the coupling, neither edge is a threefold level that lies clear of the other bands, so no split-off energy is given.", "The remaining notes are on the crystal's structure and ground state.", "The crystal's relaxation moved far from the starting structure."]}, "run_times": {"this_property": ["r²SCAN single point, 2 runs (10 atoms): 13 s (30 k-points) and 43 s (162 k-points) on 4 vCPUs (Intel Xeon).", "r²SCAN single point with band energies (10 atoms, 30 k-points, bands at 87 k-points): 15 s on 16 vCPUs (Intel Xeon).", "r²SCAN single point with band energies, 2 runs (10 atoms, 30 k-points): 27 s (bands at 45 k-points) and 30 s (bands at 53 k-points) on 4 vCPUs (Intel Xeon).", "r²SCAN+SOC single point with band energies (10 atoms, 30 k-points, with a search for the band edges over many further k-points): 7.9 min on 16 vCPUs (Intel Xeon).", "Together these used 2.3 vCPU-hours."]}}